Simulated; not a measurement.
{"formula": "Pd7Ga3", "space_group": "C2/m", "property": "Raman spectrum", "method": {"name": "harmonic modes at Γ, from force constants by perturbation theory in r²SCAN", "program": "The DFT code, with our own scripts for the modes and their symmetries", "known_error": "In our tests on 8 metals, half of 23 measured Raman lines were met within 2.1%, but three were 13 to 15% off."}, "notes": ["The lines' areas aren't calculated.", "The k-points can move a metal's low modes far: in our tests a denser mesh raised one by half in one metal, and made a large imaginary one real in another."], "caution": "Some of these results are doubtful; see the notes after them.", "values": {"lines_allowed_by_symmetry": 12, "strongest_line_cm-1": null, "strongest_line_percent_of_area": null, "strongest_line_efficiency_1e-9_per_cm_per_sr": null, "total_efficiency_1e-9_per_cm_per_sr": null, "lines": [{"frequency_cm-1": 87, "symmetry": "Ag", "kinetic_energy_and_motion": "Pd 77%, Ga 23%"}, {"frequency_cm-1": 100, "symmetry": "Ag", "kinetic_energy_and_motion": "Pd 95%"}, {"frequency_cm-1": 107, "symmetry": "Bg", "kinetic_energy_and_motion": "Pd 64%, Ga 36%"}, {"frequency_cm-1": 113, "symmetry": "Bg", "kinetic_energy_and_motion": "Pd 100%"}, {"frequency_cm-1": 114, "symmetry": "Ag", "kinetic_energy_and_motion": "Pd 70%, Ga 30%"}, {"frequency_cm-1": 122, "symmetry": "Ag", "kinetic_energy_and_motion": "Pd 91%"}, {"frequency_cm-1": 144, "symmetry": "Bg", "kinetic_energy_and_motion": "Pd 83%, Ga 17%"}, {"frequency_cm-1": 157, "symmetry": "Ag", "kinetic_energy_and_motion": "Pd 95%"}, {"frequency_cm-1": 190, "symmetry": "Ag", "kinetic_energy_and_motion": "Pd 77%, Ga 23%"}, {"frequency_cm-1": 192, "symmetry": "Ag", "kinetic_energy_and_motion": "Pd 56%, Ga 44%"}, {"frequency_cm-1": 211, "symmetry": "Ag", "kinetic_energy_and_motion": "Ga 60%, Pd 40%"}, {"frequency_cm-1": 223, "symmetry": "Bg", "kinetic_energy_and_motion": "Pd 53%, Ga 47%"}], "optical_modes_by_where_symmetry_allows_them": {"Raman": "8Ag + 4Bg", "infrared": "5Au + 10Bu"}}, "structure": {"cell": {"a": 13.609, "b": 4.073, "c": 5.474, "beta": 105.06}, "sites": [["Pd", "2a", 0, 0, 0], ["Pd", "4i", 0.206, 0, 0.6382], ["Pd", "4i", 0.3735, 0, 0.1121], ["Pd", "4i", 0.4185, 0, 0.643], ["Ga", "2c", 0, 0, 0.5], ["Ga", "4i", 0.1911, 0, 0.1641]], "relaxed_in": "r²SCAN", "starting_structure": "a calculated one from the Materials Project"}, "ground_state": {"method": "r²SCAN", "program": "dft", "energy_above_hull_meV_per_atom": 1, "magnetic_order": "none"}, "notes_on_the_results": {"notes": ["In r²SCAN the crystal has no gap, so any laser would be in resonance.", "A separate calculation of its harmonic spectrum, by frozen waves, found no imaginary mode at its own wavevectors."]}, "run_times": {"this_property": ["r²SCAN DFPT Γ-point phonons with their ground state (10 atoms, 675 k-points): 28 min on 16 vCPUs (AMD EPYC)."]}}